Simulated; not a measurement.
{"formula": "ScHf2Pd9", "space_group": "P4/mmm", "property": "orbital make-up of the electronic states", "method": {"name": "r²SCAN, with Löwdin's projections of the states", "program": "our DFT code", "known_error": "In our tests on 61 crystals, our DFT code and VASP agreed within 0.05 eV on a centre and 1 point on a share nine times in ten, but another choice of orbitals often changes a share by 10 to 60% of itself, and typically moves a centre by 0.1 eV, or by 0.3 for an early metal's d and 0.7 for a metal's p."}, "notes": ["Our DFT code projects the states on free atoms' orbitals, made orthogonal by Löwdin's method, and our own script averages over energy, so counts and shares are approximate.", "A shell's centre is the mean energy of the middle 80% of its filled states, over all its element's atoms, and its marks are the means around their 10% and 90% points. Its count includes its share of the bonds, so a formally empty shell has one too.", "Energies are from the Fermi level, and states are counted down to −12 eV, or −17 for Sc 3d and Hf 5d. A shell may have gaps between its marks, so its centre is a mean and needn't be a level. Weight in a distant band can pull a mark far out, and the centre too.", "Densities of states are of both spins, and are converged to about 5%, except beside narrow peaks and in dips. Those at the Fermi level are averaged over about 0.1 eV, so beside a steep edge they take in its tail.", "The d shell of Sc is wide enough to take in part of the neighbours' states, so its weight in the filled states and at the Fermi level can be too high.", "These states are calculated without spin–orbit coupling, which would split Hf 5d."], "caution": "Some of these results are doubtful; see the notes after them.", "structure": {"cell": {"a": 3.977, "c": 11.935}, "sites": [["Sc", "1a", 0, 0, 0], ["Hf", "2g", 0, 0, 0.3306], ["Pd", "1c", 0.5, 0.5, 0], ["Pd", "2e", 0, 0.5, 0.5], ["Pd", "2h", 0.5, 0.5, 0.3346], ["Pd", "4i", 0, 0.5, 0.1685]], "relaxed_in": "r²SCAN", "starting_structure": "a calculated one from the Alexandria database"}, "values": {"filled_shells": {"Sc 3d": {"electrons_per_atom": 1.7, "centre_eV": -2.66, "lower_mark_eV": -4.8, "upper_mark_eV": -0.6}, "Hf 5d": {"electrons_per_atom": 2.7, "centre_eV": -3.3, "lower_mark_eV": -5.3, "upper_mark_eV": -0.8}, "Pd 4d": {"electrons_per_atom": 9.3, "centre_eV": -3.15, "lower_mark_eV": -4.9, "upper_mark_eV": -1.3}}, "states_at_the_fermi_level_per_eV_per_atom": 0.12, "mean_states_per_eV_per_atom_in_ranges_from_the_fermi_level": {"−1.5 to 0 eV": 0.76, "−0.3 to 0 eV": 0.19, "0 to 0.3 eV": 0.098, "0 to 1.5 eV": 0.15}, "shares_at_the_fermi_level_percent": {"Hf 5d": 25, "Pd 4d": 15, "Sc 3d": 10, "the rest": 50}, "states_at_the_fermi_level_per_eV_per_atom_of_its_element": {"Sc 3d": 0.15, "Hf 5d": 0.18, "Pd 4d": 0.024}}, "ground_state": {"method": "r²SCAN", "program": "our DFT code", "energy_above_hull_meV_per_atom": 0, "magnetic_order": "none"}, "notes_on_the_results": {"notes": ["Within 1.5 eV of the Fermi level the density of states, per eV and atom and averaged over about 0.1 eV, is highest (1.25) at the upper end of that range. Within 1.5 eV of the Fermi level it is lowest (0.039) at +0.75 eV.", "The rest of the states lies in shells that aren't named, such as most elements' outer s, or in no orbital, as between the atoms. At the Fermi level it is so large that the named shells are a poor description. Most metals' empty p shells aren't projected on, so their neighbours' counts and shares take in part of that weight."]}, "run_times": {"this_property": ["Our DFT code, r²SCAN single point with density of states (12 atoms, 243 k-points, 1,734-point k-mesh for the density of states): 31 s on 16 vCPUs (AMD EPYC)."]}}